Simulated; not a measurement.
{"material": "amorphous Al₀.₇Zr₀.₃O₁.₂N₀.₃ on 4H-SiC", "family": "amorphous insulators on GaN and silicon carbide", "design": {"channel": "4H-SiC", "host": "Al", "guest": "Zr", "share": 0.3, "nitrogen": 0.2}, "what": "band alignment of amorphous Al₀.₇Zr₀.₃O₁.₂N₀.₃ on 4H-SiC(0001)", "method": "The line-up is the mean of 10 stacks in r²SCAN, and the insulator's edges are the median of 6 vibrating cells in dielectric-dependent PBE0. All were quenched with the learned potential PET-MAD. The channel's edges are HSE06's, with spin–orbit coupling. The code is our DFT code, but for the channel's lattice and spin–orbit shift and the permittivity, which are VASP's. The interfaces are abrupt, with no interlayer. A stack has a gap if r²SCAN gives it over 0.3 eV at its one k-point. The others are averaged in, and the barriers are unsound if they are the majority. The optical permittivity is from r²SCAN in VASP.", "check_against_measurements": {"summary": "Barriers for holes were compared with 18 photoemission values from three groups, mostly of simple oxides on GaN. A change of insulator within one group's values was 0.63 eV off, against 1.03 eV for predicting no change, but among the metal oxides alone it was hardly better than predicting no change. Barriers for electrons failed the same check (1.6 eV off, no better than no change), and oxynitrides, the interface's own dipole and the other properties are unchecked.", "properties": {"barrier for holes": {"bar": "missed, with an error in a change of 0.63 eV, where 0.5 was allowed and predicting no change gives 1.03", "least_change_taken_as_resolved": "0.65 eV"}}, "failed": {"barrier for electrons": "an error in a change of 1.63 eV, against a bar of 0.50 and 1.60 for predicting no change"}}, "known_limit": "Against 12 measured cases on GaN and SiC, ten of this method's conduction edges were within about 0.8 eV, as often high as low. MgO's was about 3 eV too low, and that of an oxide of Al and Ti 1.5 eV too high. So a change in the barrier for electrons between insulators was no better than predicting none.", "caveats": ["By our own rule, a cell is partly crystallised if its cations' strongest Bragg peak is over half a perfect crystal's. Glassy ones have 0.15 to 0.4 of it, and some lie between.", "The hybrid's gaps of these glasses can miss those of real films by about 2 eV either way. Silica's is 9.9 eV against a measured 8.9 (Afanas'ev and Stesmans, 2000), and MgO's barriers on GaN are 2.3 eV for holes and 0.1 for electrons, against a measured 1.2 and 2.8 (Supardan and colleagues, 2019)."], "against_photoemission": "This very pair wasn't compared. In the check's Al₂O₃ on 4H-SiC, the insulator's conduction edge over the channel's valence edge is 0.82 eV below one group's measured value, and the barrier for holes is 0.71 eV above one group's measured value. Nitrogen moves the valence edge, and this design may miss by another amount.", "percent_of_stacks_with_a_gap": 100.0, "channel_gap_ev": 3.137, "values": {"electron_barrier_ev": 0.598, "hole_barrier_ev": 1.445, "insulator_gap_ev": 5.18, "density_g_cm3": 3.787, "optical_permittivity": 3.675}, "standard_errors_of_sampling": {"electron_barrier_ev": 0.119, "hole_barrier_ev": 0.117, "insulator_gap_ev": 0.068, "density_g_cm3": 0.029, "optical_permittivity": 0.029}, "partly_crystallised_but_counted_with_the_rest": {"stacks": "0 of 10", "cells_of_the_glass": "0 of 6"}, "definitions": "The barrier for holes is the channel's valence edge less the insulator's, and that for electrons is the insulator's conduction edge less the channel's. By our own rule, the glass's valence edge passes over one filled level for every 20 anions, which in oxides usually puts it 0.2 to 0.7 eV under the highest, and with nitrogen can put it further. Its conduction edge passes over up to as many empty levels that are spread over fewer than ten atoms.", "run_times": ["r²SCAN and HSE06 on the channel's crystal in our DFT code (8 atoms): 8 s on 16 vCPUs (Intel Xeon).", "melt, quench and vibrations of the glass with PET-MAD, 6 runs (115 atoms): 2,243 to 3,361 s each on 4 vCPUs (AMD EPYC).", "r²SCAN relaxation of the glass in our DFT code, 6 runs (115 atoms): 124 to 427 s each on 16 vCPUs (AMD EPYC).", "levels of the glass in our DFT code, once with HSE06 and twice with dielectric-dependent PBE0, 6 runs (115 atoms): 169 to 324 s each on 16 vCPUs (AMD EPYC, Intel Xeon).", "melt and quench of the insulator on the channel with PET-MAD, 10 runs (289 atoms): 1,290 to 4,561 s each on 16 vCPUs (AMD EPYC).", "r²SCAN relaxation of the stack in our DFT code, 10 runs (385 atoms): 181 to 527 s each on 16 vCPUs (AMD EPYC, Intel Xeon)."]}